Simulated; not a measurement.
{"formula": "CoGaAl2", "space_group": "Cmcm", "property": "surface energy and work function", "of": {"face": "(0 0 1)", "termination": "Al, with CoGa at 1.67 Å beneath it as cut"}, "method": {"name": "r²SCAN on a slab", "program": "dft", "known_error": "In our r²SCAN tests on four faces of Fe and Ni, work functions were 0.25 to 1.0 eV too low, and Fe's mean surface energy matched measurement; other magnets' are untested."}, "notes": ["The slab was started in the crystal's magnetic order, and no other was tried at the face.", "The surface stress is rough: in our test on one face of a metal, it went from 0.8 to 1.9 N/m with the mesh and the thickness.", "The moments are sizes, for each element's outermost atoms, however deep those lie. Each is within a sphere whose radius is about 0.4 of its atom's shortest bond, so a change in that bond at the face changes the value by that alone.", "The slab is bare and stoichiometric. A learned potential (PET-OMat) chose its cut and starting positions, from which r²SCAN relaxed it. A reconstruction may have been missed, and no other thickness was tried.", "The remaining notes are on the crystal's structure and ground state.", "r²SCAN puts the magnetic metals Cr, Fe and Co too low in energy beside many of their compounds, so one that has been made can seem unstable, most of all where that element is among its competing phases.", "r²SCAN can give a metal moments that are too large, or that the real one lacks, and can choose the wrong order."], "structure": {"cell": {"a": 2.981, "b": 9.181, "c": 8.095}, "sites": [["Co", "4c", 0, 0.2416, 0.25], ["Ga", "4c", 0, 0.957, 0.25], ["Al", "8f", 0, 0.3613, 0.5431]], "relaxed_in": "r²SCAN", "starting_structure": "a calculated one from the Alexandria database", "slab": {"atoms": 16, "thickness_A": 16.2, "surface_cell": {"a": 2.98, "b": 4.83, "gamma": 72.0}}}, "values": {"surface_energy_J_per_m2": 1.65, "work_function_eV": 4.1, "tensile_surface_stress_averaged_over_directions_N_per_m": 2.5, "outer_atoms_move_out_from_slab_middle_A": {"Al": -0.07}, "moment_within_spheres_of_topmost_atoms_μB": {"Co": 0.64}, "their_moment_within_spheres_in_the_crystal_μB": {"Co": 0.59}}, "ground_state": {"method": "r²SCAN", "program": "dft", "energy_above_hull_meV_per_atom": 98, "magnetic_order": "antiferromagnetic"}, "notes_on_the_results": {"notes": ["The cut breaks 29.2 Ga–Al (2.94 Å), 21.9 Al–Al (2.62 to 2.64 Å) and 14.6 Co–Al (2.61 Å) bonds per nm², for the two new faces together."]}, "run_times": {"this_property": ["The learned potential PET-OMat, first guess at the structure, which DFT may not use (8 atoms): 11 s on 4 vCPUs (AMD EPYC).", "The learned potential PET-OMat, screening and relaxations of candidate slabs, 3 runs (at most 96 atoms): from 22 s (1 face) to 4.2 min (13 faces) on 16 vCPUs (Intel Xeon), summing to 5.3 min.", "r²SCAN relaxation in a fixed cell (24 atoms, 65 k-points, spin-polarised, cell with vacuum, 6 steps): 3.1 min on 4 vCPUs (Intel Xeon 6975P-C).", "r²SCAN single point (24 atoms, 133 k-points, spin-polarised, cell with vacuum): 54 s on 16 vCPUs (AMD EPYC).", "r²SCAN single point (8 atoms, 1,995 k-points, spin-polarised): 3.3 min on 4 vCPUs (Intel Xeon Platinum 8175M).", "r²SCAN relaxation in a fixed cell, 2 runs (spin-polarised, cell with vacuum): 2.2 min (24 atoms, 52 k-points, 6 steps) and 6.2 min (16 atoms, 104 k-points, 5 steps) on 16 vCPUs (Intel Xeon).", "r²SCAN single point, 4 runs (spin-polarised): from 40 s (8 atoms, 3,249 k-points) to 1.8 min (8 atoms, 1,938 k-points) on 16 vCPUs, summing to 5.3 min.", "Together these used 5.7 vCPU-hours.", "These runs were for 3 cuts of its faces together."]}}